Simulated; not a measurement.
{"material": "amorphous Ge₀.₇Hf₀.₃O₂ on 4H-SiC", "family": "amorphous insulators on GaN and silicon carbide", "design": {"channel": "4H-SiC", "host": "Ge", "guest": "Hf", "share": 0.3, "nitrogen": 0}, "what": "one cell of amorphous Ge₀.₇Hf₀.₃O₂", "formula": "Hf11Ge26O74", "method": "Quenched from the melt with the learned potential PET-MAD, which also gave the vibrations, and relaxed with its cell in r²SCAN (our DFT code). The gap with vibrations is from one snapshot, so its difference from the gap at rest is noisy. A gap is at Γ. It passes over one filled level for every 20 anions, and up to as many empty ones that are spread over fewer than ten atoms. The optical permittivity is from r²SCAN in VASP.", "check_against_measurements": {"summary": "Barriers for holes were compared with 18 photoemission values from three groups, mostly of simple oxides on GaN. A change of insulator within one group's values was 0.63 eV off, against 1.03 eV for predicting no change, but among the metal oxides alone it was hardly better than predicting no change. Barriers for electrons failed the same check (1.6 eV off, no better than no change), and oxynitrides, the interface's own dipole and the other properties are unchecked.", "properties": {"barrier for holes": {"bar": "missed, with an error in a change of 0.63 eV, where 0.5 was allowed and predicting no change gives 1.03", "least_change_taken_as_resolved": "0.65 eV"}}, "failed": {"barrier for electrons": "an error in a change of 1.63 eV, against a bar of 0.50 and 1.60 for predicting no change"}}, "known_limit": "Against 12 measured cases on GaN and SiC, ten of this method's conduction edges were within about 0.8 eV, as often high as low. MgO's was about 3 eV too low, and that of an oxide of Al and Ti 1.5 eV too high. So a change in the barrier for electrons between insulators was no better than predicting none.", "caveats": ["By our own rule, a cell is partly crystallised if its cations' strongest Bragg peak is over half a perfect crystal's. Glassy ones have 0.15 to 0.4 of it, and some lie between.", "The hybrid's gaps of these glasses can miss those of real films by about 2 eV either way. Silica's is 9.9 eV against a measured 8.9 (Afanas'ev and Stesmans, 2000), and MgO's barriers on GaN are 2.3 eV for holes and 0.1 for electrons, against a measured 1.2 and 2.8 (Supardan and colleagues, 2019)."], "quench_ps": 14.4, "partly_crystallised": false, "density_g_cm3": 4.971, "optical_permittivity_zz": 2.914, "gap_ev": {"r2scan": 3.984, "hse06": 5.147, "dielectric_dependent_pbe0": 6.869, "dielectric_dependent_pbe0_with_vibrations": 6.598}, "cations": {"Ge": {"anions_around": 4.115, "median_bond_angstrom": 1.753}, "Hf": {"anions_around": 5.818, "median_bond_angstrom": 2.02}}, "largest_force_left_ev_angstrom": 0.048, "structure_from_learned_potential": {"lattice_angstrom": [[11.916, 0.0, 0.0], [0.0, 11.916, 0.0], [0.0, 0.0, 11.916]], "sites_fractional": [["Hf", 0.3526, 0.704, 0.3703], ["O", 0.606, 0.0986, 0.1266], ["O", 0.3636, 0.6274, 0.7146], ["Ge", 0.9094, 0.9008, 0.4525], ["Ge", 0.2732, 0.3286, 0.6689], ["Hf", 0.9553, 0.6364, 0.6235], ["O", 0.9295, 0.2418, 0.0367], ["Ge", 0.3658, 0.7453, 0.8107], ["Ge", 0.3143, 0.5457, 0.1137], ["O", 0.1253, 0.9903, 0.2981], ["Ge", 0.0744, 0.5781, 0.3547], ["O", 0.7182, 0.4463, 0.5227], ["O", 0.984, 0.6318, 0.2485], ["Ge", 0.8043, 0.3287, 0.4923], ["Ge", 0.0981, 0.7445, 0.8267], ["Ge", 0.4534, 0.613, 0.5871], ["O", 0.4022, 0.7368, 0.5229], ["O", 0.3771, 0.2816, 0.5628], ["Ge", 0.7197, 0.4946, 0.9004], ["O", 0.9963, 0.2621, 0.7305], ["O", 0.0383, 0.6615, 0.9298], ["O", 0.5235, 0.7041, 0.3084], ["O", 0.5576, 0.908, 0.4223], ["Ge", 0.9077, 0.1557, 0.7763], ["O", 0.4594, 0.0722, 0.2874], ["O", 0.6185, 0.6586, 0.0961], ["Ge", 0.019, 0.3656, 0.629], ["O", 0.7136, 0.0529, 0.3036], ["O", 0.859, 0.7043, 0.1103], ["O", 0.2085, 0.2052, 0.706], ["O", 0.4458, 0.6739, 0.9085], ["O", 0.9637, 0.0763, 0.8857], ["O", 0.2867, 0.2685, 0.3299], ["O", 0.9514, 0.3448, 0.4979], ["Hf", 0.4352, 0.0504, 0.1092], ["Hf", 0.6436, 0.2143, 0.2648], ["O", 0.6017, 0.6466, 0.5294], ["O", 0.7805, 0.2125, 0.8305], ["O", 0.0976, 0.8316, 0.1184], ["O", 0.5858, 0.0363, 0.727], ["Ge", 0.0545, 0.3404, 0.2399], ["O", 0.3792, 0.0821, 0.7271], ["O", 0.0958, 0.6834, 0.6966], ["O", 0.3781, 0.2103, 0.1085], ["Hf", 0.0483, 0.6816, 0.0915], ["Ge", 0.0004, 0.932, 0.6929], ["O", 0.141, 0.9582, 0.6663], ["O", 0.3462, 0.4865, 0.9875], ["O", 0.1988, 0.6523, 0.3605], ["O", 0.7289, 0.8241, 0.2526], ["Ge", 0.8416, 0.3427, 0.0934], ["O", 0.9571, 0.8383, 0.579], ["O", 0.3482, 0.4005, 0.7663], ["Ge", 0.2962, 0.2992, 0.1861], ["O", 0.0861, 0.0699, 0.0787], ["O", 0.7641, 0.268, 0.3696], ["Hf", 0.5077, 0.145, 0.6267], ["O", 0.0149, 0.2103, 0.2945], ["O", 0.2917, 0.971, 0.1282], ["O", 0.1738, 0.5814, 0.1234], ["O", 0.7887, 0.6483, 0.649], ["O", 0.3516, 0.4408, 0.2151], ["O", 0.7865, 0.2472, 0.6147], ["Ge", 0.1509, 0.9638, 0.1553], ["O", 0.9959, 0.8527, 0.8151], ["O", 0.3778, 0.6732, 0.1665], ["O", 0.6198, 0.1188, 0.5048], ["O", 0.4601, 0.0122, 0.947], ["O", 0.1523, 0.1297, 0.4844], ["Ge", 0.6862, 0.5489, 0.6231], ["Ge", 0.8539, 0.7261, 0.2646], ["Ge", 0.9516, 0.0976, 0.0305], ["Hf", 0.395, 0.3617, 0.4119], ["O", 0.8499, 0.0253, 0.1039], ["O", 0.9434, 0.8251, 0.3341], ["Ge", 0.7331, 0.7202, 0.0225], ["Hf", 0.7024, 0.961, 0.1415], ["O", 0.5823, 0.4562, 0.9199], ["Ge", 0.6707, 0.0064, 0.4334], ["O", 0.7133, 0.3048, 0.147], ["Ge", 0.0643, 0.099, 0.3745], ["O", 0.9332, 0.4068, 0.1902], ["O", 0.4014, 0.5253, 0.4729], ["O", 0.9412, 0.0409, 0.4378], ["Ge", 0.4703, 0.9914, 0.8063], ["O", 0.7138, 0.8604, 0.0045], ["O", 0.9962, 0.6017, 0.4731], ["Ge", 0.4215, 0.9771, 0.3882], ["O", 0.5289, 0.3073, 0.3444], ["O", 0.5704, 0.2779, 0.7066], ["O", 0.3375, 0.8658, 0.3479], ["O", 0.7594, 0.8931, 0.478], ["O", 0.5258, 0.8833, 0.1464], ["O", 0.9061, 0.043, 0.6779], ["O", 0.3872, 0.042, 0.5163], ["Hf", 0.2406, 0.0752, 0.6126], ["O", 0.739, 0.4432, 0.757], ["O", 0.2346, 0.7855, 0.8637], ["O", 0.1092, 0.4377, 0.3361], ["Ge", 0.711, 0.2951, 0.7309], ["Hf", 0.6512, 0.7506, 0.4064], ["Ge", 0.5139, 0.7391, 0.1597], ["O", 0.1587, 0.319, 0.137], ["O", 0.7778, 0.6522, 0.3664], ["O", 0.4356, 0.8583, 0.7531], ["O", 0.5475, 0.5347, 0.6861], ["O", 0.9597, 0.4857, 0.6846], ["O", 0.1616, 0.3991, 0.6012], ["O", 0.7468, 0.6399, 0.9006], ["O", 0.8229, 0.4439, 0.9884], ["Hf", 0.4404, 0.5108, 0.8515]]}, "structure_after_r2scan": {"lattice_angstrom": [[11.876, 0.004, 0.102], [0.004, 11.912, -0.165], [0.102, -0.165, 11.894]], "sites_fractional": [["Hf", 0.353, 0.7037, 0.3716], ["O", 0.6084, 0.0947, 0.1257], ["O", 0.3638, 0.6302, 0.715], ["Ge", 0.9092, 0.9035, 0.4552], ["Ge", 0.2701, 0.3298, 0.671], ["Hf", 0.9555, 0.6399, 0.6241], ["O", 0.9288, 0.2392, 0.0444], ["Ge", 0.3677, 0.7486, 0.8125], ["Ge", 0.3147, 0.5417, 0.1158], ["O", 0.1297, 0.9951, 0.2984], ["Ge", 0.073, 0.5796, 0.3533], ["O", 0.7196, 0.4462, 0.5208], ["O", 0.9852, 0.6324, 0.2473], ["Ge", 0.8043, 0.3266, 0.4914], ["Ge", 0.1004, 0.7487, 0.8245], ["Ge", 0.454, 0.6146, 0.5875], ["O", 0.406, 0.7383, 0.5232], ["O", 0.3753, 0.2801, 0.5641], ["Ge", 0.7225, 0.4906, 0.9007], ["O", 0.9929, 0.2669, 0.7307], ["O", 0.0468, 0.6626, 0.9268], ["O", 0.5252, 0.7054, 0.3081], ["O", 0.5572, 0.911, 0.4199], ["Ge", 0.9076, 0.1589, 0.7777], ["O", 0.4597, 0.0715, 0.2862], ["O", 0.6225, 0.6556, 0.0951], ["Ge", 0.0173, 0.3665, 0.6276], ["O", 0.7149, 0.0522, 0.3019], ["O", 0.8626, 0.7019, 0.1092], ["O", 0.2079, 0.2072, 0.7126], ["O", 0.4406, 0.6757, 0.9122], ["O", 0.9689, 0.0822, 0.8834], ["O", 0.2813, 0.2666, 0.3292], ["O", 0.9516, 0.3414, 0.4971], ["Hf", 0.4376, 0.0484, 0.1069], ["Hf", 0.6406, 0.2123, 0.2666], ["O", 0.6029, 0.646, 0.5292], ["O", 0.7774, 0.2133, 0.8301], ["O", 0.098, 0.831, 0.1197], ["O", 0.5865, 0.0389, 0.7187], ["Ge", 0.0508, 0.3391, 0.2404], ["O", 0.3774, 0.0788, 0.7276], ["O", 0.099, 0.6884, 0.6921], ["O", 0.3781, 0.2069, 0.108], ["Hf", 0.0508, 0.6807, 0.0899], ["Ge", 0.9966, 0.9324, 0.6965], ["O", 0.1372, 0.9594, 0.6673], ["O", 0.3497, 0.4821, 0.9885], ["O", 0.1988, 0.6514, 0.3629], ["O", 0.7305, 0.824, 0.2522], ["Ge", 0.8376, 0.3415, 0.0974], ["O", 0.9542, 0.8395, 0.5798], ["O", 0.3454, 0.4058, 0.7655], ["Ge", 0.293, 0.2964, 0.1859], ["O", 0.0897, 0.0659, 0.0752], ["O", 0.763, 0.2662, 0.3679], ["Hf", 0.5043, 0.1477, 0.6252], ["O", 0.0147, 0.2094, 0.2957], ["O", 0.2942, 0.9671, 0.1259], ["O", 0.1747, 0.5804, 0.1237], ["O", 0.7882, 0.6498, 0.6526], ["O", 0.349, 0.438, 0.2158], ["O", 0.783, 0.2446, 0.6112], ["Ge", 0.1528, 0.9635, 0.1549], ["O", 0.9923, 0.8522, 0.8165], ["O", 0.38, 0.6689, 0.1692], ["O", 0.6148, 0.1243, 0.499], ["O", 0.4652, 0.0123, 0.9431], ["O", 0.1498, 0.133, 0.4904], ["Ge", 0.6865, 0.551, 0.6214], ["Ge", 0.855, 0.7266, 0.2644], ["Ge", 0.9554, 0.0962, 0.0301], ["Hf", 0.3884, 0.3606, 0.4139], ["O", 0.8539, 0.0206, 0.1005], ["O", 0.9438, 0.8264, 0.3352], ["Ge", 0.7383, 0.7167, 0.022], ["Hf", 0.7057, 0.9582, 0.1407], ["O", 0.5825, 0.459, 0.9192], ["Ge", 0.671, 0.0086, 0.4318], ["O", 0.7073, 0.3046, 0.1492], ["Ge", 0.065, 0.1029, 0.378], ["O", 0.9282, 0.4055, 0.1959], ["O", 0.3999, 0.525, 0.4746], ["O", 0.9412, 0.0433, 0.44], ["Ge", 0.4734, 0.9918, 0.8013], ["O", 0.7183, 0.8558, 0.0025], ["O", 0.9909, 0.6036, 0.4714], ["Ge", 0.4208, 0.9774, 0.386], ["O", 0.5239, 0.3071, 0.3463], ["O", 0.567, 0.2791, 0.7098], ["O", 0.3373, 0.8642, 0.3482], ["O", 0.7579, 0.8977, 0.4801], ["O", 0.527, 0.8801, 0.1448], ["O", 0.9029, 0.0433, 0.6802], ["O", 0.3835, 0.0434, 0.515], ["Hf", 0.2375, 0.0756, 0.6161], ["O", 0.7417, 0.44, 0.7565], ["O", 0.2353, 0.7967, 0.8598], ["O", 0.1075, 0.4386, 0.3351], ["Ge", 0.7088, 0.2936, 0.7305], ["Hf", 0.6495, 0.7522, 0.4087], ["Ge", 0.5157, 0.7363, 0.1594], ["O", 0.1565, 0.3157, 0.136], ["O", 0.7765, 0.6545, 0.3654], ["O", 0.4463, 0.8542, 0.753], ["O", 0.5483, 0.5364, 0.6861], ["O", 0.9616, 0.4902, 0.6828], ["O", 0.1613, 0.3956, 0.5986], ["O", 0.7553, 0.6342, 0.8998], ["O", 0.8212, 0.4387, 0.9911], ["Hf", 0.4415, 0.5126, 0.8515]]}, "run_times": ["r²SCAN and HSE06 on the channel's crystal in our DFT code (8 atoms): 8 s on 16 vCPUs (Intel Xeon).", "melt, quench and vibrations of the glass with PET-MAD, 6 runs (111 atoms): 2,242 to 2,909 s each on 4 vCPUs (AMD EPYC).", "r²SCAN relaxation of the glass in our DFT code, 6 runs (111 atoms): 162 to 898 s each on 16 vCPUs (AMD EPYC).", "levels of the glass in our DFT code, once with HSE06 and twice with dielectric-dependent PBE0, 6 runs (111 atoms): 508 to 974 s each on 16 vCPUs (AMD EPYC).", "melt and quench of the insulator on the channel with PET-MAD, 10 runs (282 atoms): 1,278 to 1,921 s each on 16 vCPUs (AMD EPYC).", "r²SCAN relaxation of the stack in our DFT code, 10 runs (378 atoms): 232 to 785 s each on 16 vCPUs (Intel Xeon)."]}